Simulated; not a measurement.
{"formula": "Sr2CaGa2Ge2", "space_group": "Immm", "property": "Bader charges", "method": {"name": "r²SCAN, with Bader's analysis of the density", "program": "our DFT code", "known_error": "In our tests on over 100 crystals, our DFT code's and VASP's mean charges of an element differed by 0.01 e in the median, and by about 0.3 e at most, in perchlorates, where our DFT code's match a calculation with all the electrons."}, "notes": ["A Bader charge is not an oxidation state: in a salt it's usually smaller, and in an alloy it also counts how the atoms share the space.", "Our own script averages the atoms' charges, and gives any maximum of the density on a bond between two like atoms of a non-metal or metalloid to those atoms.", "Electrons between the atoms, as in an electride, count as an atom's unless the density has a maximum there."], "values": {"mean_charges_e": {"Sr": 1.31, "Ca": 1.4, "Ga": -0.54, "Ge": -1.47}, "mean_basin_volumes_Å3": {"Sr": 21.6, "Ca": 16.0, "Ga": 25.6, "Ge": 37.4}}, "structure": {"cell": {"a": 4.164, "b": 4.699, "c": 18.935}, "sites": [["Sr", "4i", 0, 0, 0.1817], ["Ca", "2b", 0, 0.5, 0.5], ["Ga", "4j", 0.5, 0, 0.4369], ["Ge", "4i", 0, 0, 0.362]], "relaxed_in": "r²SCAN", "starting_structure": "a calculated one, made by putting other elements into a structure from the Materials Project or the Crystallography Open Database and relaxing it with the learned potential PET-OMat"}, "ground_state": {"method": "r²SCAN", "program": "our DFT code", "energy_above_hull_meV_per_atom": 27, "magnetic_order": "none"}, "run_times": {"this_property": ["Our DFT code, r²SCAN single point with Bader charges (7 atoms, 512 k-points): 29 s on 4 vCPUs (AMD EPYC)."]}}